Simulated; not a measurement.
{"material": "amorphous P₂O₅ on monolayer MoS₂", "family": "amorphous insulators on monolayer channels", "design": {"channel": "MoS2", "host": "P", "guest": null, "share": 0.2, "nitrogen": 0}, "what": "one periodic stack of amorphous P₂O₅ and monolayer MoS₂, with two interfaces", "formula": "Mo12H8O89P34S24", "method": "A stack is periodic, with one perfect trigonal prismatic sheet of 12 formula units between the two faces of a film of the insulator. The film was melted and quenched alone by the learned potential PET-MAD, with every mass set to 25 u, and four hydrogens on each face, which extra anions balance (two H₂O in an oxide). Restraints kept it within 21 Å, the anions apart, and each hydrogen on an anion near its face. That potential, with D3's dispersion, laid the sheet on the film and set the stack's height. Then r²SCAN+rVV10 relaxed its atoms for up to about eight steps at Γ, and r²SCAN at one other k-point lined up the sheet and the film's middle by the potentials at their atoms. The insulator's edges are medians over 6 cells of the glass alone, which PET-MAD quenched and r²SCAN relaxed. They are from PBE0 with 1/ε∞ of exact exchange, in one snapshot of PET-MAD's zero-point and 300 K vibrations. The sheet is cut from the 2H crystal, as r²SCAN+rVV10 relaxes that. Its edges are the free sheet's in HSE06, each moved as spin–orbit coupling moves r²SCAN's. The code is our DFT code, but for the crystal, the spin–orbit shifts and the glass's ε∞, which are VASP's.", "check_against_measurements": {"summary": "This method failed its check, against 20 barriers for holes by photoemission on MoS₂ and WS₂ of one or more layers. A change of insulator was 1.31 eV off (root mean square), where 0.5 was allowed and predicting no change gives 1.28. The values were 1.0 eV off, and the worst, one each of TiO₂ and ZnO, 2.5 eV. Three changes of channel on silica were 0.95 eV off, against 0.57. Six conduction edges by internal photoemission were from 0.4 eV too low to 1.4 eV too high. These figures are from before hydrogen was tethered to the anions in the melt. The channel's gap, which the barrier for electrons subtracts, is unchecked, as are the density, the permittivity and the bonds.", "properties": {}}, "caveats": ["The barriers rest on the dipoles of the film's faces, which the potential and the assumed amount of hydrogen set, and the standard errors leave that out. The potential feels no long-range field, and nothing keeps a film unpolarised. So a stack's barriers are for the film's middle, between faces whose own can differ by 2 eV. An insulator that is grown on a sheet may meet it quite differently, and its screening of the sheet's gap isn't included.", "A stack has a gap if r²SCAN gives it over 0.3 eV at its one k-point. The others are averaged in, and the mean is unsound if they are the majority.", "By our own rule, a cell is partly crystallised if its cations' strongest Bragg peak is over half a perfect crystal's. Glassy ones have 0.15 to 0.4 of it, and some lie between.", "The hybrid's gaps of these glasses can miss those of real films by about 2 eV either way. Silica's is 9.9 eV against a measured 8.9 (Afanas'ev and Stesmans, 2000).", "The quick quench leaves defects in some films, such as molecules of water, or silicon with under four anions."], "this_stack": {"electron_barrier_ev": 3.726, "hole_barrier_ev": 3.094, "r2scan_gap_at_one_k_point_ev": 0.095}, "mean_of_all_stacks": {"electron_barrier_ev": 2.733, "hole_barrier_ev": 4.087, "percent_with_a_gap": 68.75}, "partly_crystallised": false, "strongest_bragg_peak_of_the_cations": 0.279, "closest_pair_across_without_hydrogen": {"atoms": "S–O", "angstrom": 2.89}, "hydrogens_on_no_anion": 0, "oxygens_with_two_or_more_hydrogens": 1, "quench_ps": 15.3, "structure_from_learned_potential": {"lattice_angstrom": [[11.0, 0.0, 0.0], [-5.5, 9.526, 0.0], [0.0, 0.0, 27.69]], "sites_fractional": [["Mo", 0.1741, 0.6675, 0.0574], ["S", 0.84, 0.3324, 0.0011], ["S", 0.8414, 0.334, 0.1134], ["Mo", 0.3405, 0.9996, 0.0572], ["S", 0.0078, 0.6669, 0.0007], ["S", 0.0063, 0.6693, 0.1125], ["Mo", 0.1747, 0.1667, 0.0562], ["S", 0.8399, 0.8336, 0.0005], ["S", 0.8424, 0.8352, 0.1132], ["Mo", 0.3411, 0.4997, 0.0575], ["S", 0.0074, 0.1676, 0.0002], ["S", 0.0099, 0.1681, 0.1118], ["Mo", 0.5082, 0.8343, 0.0586], ["S", 0.1753, 0.5012, 0.001], ["S", 0.1742, 0.5002, 0.1133], ["Mo", 0.5077, 0.3335, 0.0568], ["S", 0.1749, 0.9995, 0.0003], ["S", 0.1729, 0.0002, 0.1128], ["Mo", 0.675, 0.6672, 0.0575], ["S", 0.3419, 0.3348, 0.0005], ["S", 0.3406, 0.3325, 0.1131], ["Mo", 0.8413, 0.0009, 0.0567], ["S", 0.508, 0.6679, 0.003], ["S", 0.508, 0.6662, 0.1144], ["Mo", 0.6746, 0.1669, 0.0575], ["S", 0.3429, 0.8331, 0.002], ["S", 0.3399, 0.834, 0.1141], ["Mo", 0.8405, 0.5001, 0.057], ["S", 0.5079, 0.1659, 0.0011], ["S", 0.5075, 0.1673, 0.1134], ["Mo", 0.0072, 0.8341, 0.0563], ["S", 0.6742, 0.5008, 0.0008], ["S", 0.6737, 0.5001, 0.1132], ["Mo", 0.0076, 0.3335, 0.0568], ["S", 0.6726, 0.9998, 0.0015], ["S", 0.6767, 0.0025, 0.1139], ["O", 0.5848, 0.1447, 0.6756], ["P", 0.5655, 0.816, 0.3354], ["O", 0.3836, 0.1359, 0.7792], ["P", 0.679, 0.6246, 0.6318], ["O", 0.7165, 0.245, 0.8072], ["O", 0.7714, 0.4735, 0.2122], ["O", 0.8174, 0.054, 0.4057], ["O", 0.206, 0.1474, 0.5546], ["O", 0.1084, 0.5748, 0.7617], ["P", 0.3237, 0.0655, 0.339], ["O", 0.2644, 0.8271, 0.7287], ["P", 0.0772, 0.6178, 0.5607], ["O", 0.7693, 0.6303, 0.7345], ["P", 0.1943, 0.9184, 0.2546], ["O", 0.5422, 0.8062, 0.9105], ["P", 0.8957, 0.9595, 0.4922], ["O", 0.0591, 0.8436, 0.287], ["O", 0.2793, 0.8589, 0.9018], ["O", 0.5399, 0.5959, 0.7565], ["O", 0.9988, 0.9814, 0.6042], ["O", 0.8905, 0.5017, 0.7118], ["O", 0.075, 0.3777, 0.2417], ["O", 0.9677, 0.5455, 0.5971], ["P", 0.0141, 0.4649, 0.721], ["P", 0.0221, 0.8746, 0.3399], ["O", 0.8237, 0.4603, 0.8956], ["O", 0.0237, 0.5439, 0.2046], ["O", 0.3067, 0.4493, 0.7981], ["O", 0.8988, 0.1585, 0.8119], ["O", 0.8697, 0.1812, 0.2859], ["O", 0.3333, 0.3207, 0.2332], ["P", 0.8661, 0.0321, 0.8554], ["O", 0.1331, 0.9551, 0.8161], ["O", 0.1734, 0.9162, 0.5829], ["O", 0.3325, 0.0883, 0.6872], ["O", 0.3918, 0.9424, 0.5369], ["O", 0.6258, 0.8103, 0.3881], ["O", 0.0998, 0.187, 0.2805], ["P", 0.3131, 0.8859, 0.5808], ["P", 0.6792, 0.9244, 0.4295], ["O", 0.8568, 0.5728, 0.293], ["O", 0.7018, 0.593, 0.3542], ["O", 0.3141, 0.4722, 0.5862], ["O", 0.3785, 0.9443, 0.631], ["P", 0.4549, 0.6653, 0.8892], ["P", 0.8328, 0.9203, 0.5986], ["O", 0.2875, 0.1938, 0.4662], ["P", 0.456, 0.5112, 0.5601], ["O", 0.8153, 0.9461, 0.5447], ["P", 0.9733, 0.1099, 0.424], ["O", 0.0021, 0.1248, 0.8885], ["O", 0.3694, 0.6797, 0.7558], ["O", 0.0678, 0.6253, 0.8814], ["O", 0.3039, 0.1841, 0.3132], ["O", 0.4373, 0.4724, 0.3377], ["O", 0.7679, 0.9604, 0.6355], ["O", 0.5813, 0.96, 0.4503], ["O", 0.6151, 0.515, 0.2701], ["O", 0.679, 0.9669, 0.3193], ["O", 0.6885, 0.9979, 0.2295], ["O", 0.2911, 0.6325, 0.8856], ["O", 0.0088, 0.9228, 0.5179], ["O", 0.4409, 0.1126, 0.371], ["O", 0.7408, 0.8507, 0.7461], ["O", 0.2264, 0.7251, 0.5904], ["O", 0.836, 0.4644, 0.3771], ["O", 0.4953, 0.6903, 0.8309], ["P", 0.2495, 0.7211, 0.7623], ["O", 0.8208, 0.7245, 0.2293], ["O", 0.8942, 0.5828, 0.8123], ["O", 0.4548, 0.3425, 0.7176], ["P", 0.8595, 0.2723, 0.8029], ["O", 0.5271, 0.639, 0.5321], ["O", 0.3175, 0.9725, 0.2927], ["P", 0.7041, 0.0789, 0.2773], ["P", 0.3594, 0.1948, 0.7279], ["O", 0.9647, 0.4005, 0.838], ["P", 0.8357, 0.5739, 0.3489], ["P", 0.5754, 0.563, 0.3181], ["O", 0.0686, 0.6912, 0.5179], ["O", 0.7571, 0.0484, 0.889], ["O", 0.2, 0.3418, 0.5115], ["O", 0.4198, 0.7793, 0.333], ["P", 0.2825, 0.2585, 0.5107], ["P", 0.1028, 0.991, 0.5638], ["O", 0.4487, 0.5363, 0.906], ["O", 0.0837, 0.2287, 0.3994], ["O", 0.0538, 0.2775, 0.5895], ["O", 0.7754, 0.7487, 0.5987], ["P", 0.9968, 0.2235, 0.249], ["O", 0.2015, 0.149, 0.7473], ["P", 0.2429, 0.203, 0.2636], ["O", 0.9437, 0.1247, 0.2073], ["O", 0.2485, 0.2109, 0.8369], ["P", 0.157, 0.3933, 0.5609], ["O", 0.7571, 0.5521, 0.6511], ["O", 0.9621, 0.728, 0.3651], ["P", 0.9299, 0.521, 0.8522], ["O", 0.1951, 0.8278, 0.2165], ["P", 0.2302, 0.7317, 0.8737], ["O", 0.9787, 0.9728, 0.4388], ["O", 0.6101, 0.7199, 0.3061], ["O", 0.5509, 0.5115, 0.605], ["O", 0.9331, 0.937, 0.3395], ["O", 0.0909, 0.4629, 0.6792], ["O", 0.4484, 0.1943, 0.6071], ["O", 0.9323, 0.3269, 0.7506], ["O", 0.7458, 0.8597, 0.4676], ["P", 0.4179, 0.5918, 0.7876], ["P", 0.8732, 0.6256, 0.6946], ["P", 0.4603, 0.1138, 0.6475], ["O", 0.1357, 0.5102, 0.5408], ["O", 0.4277, 0.3701, 0.5344], ["O", 0.2576, 0.7608, 0.8175], ["P", 0.7698, 0.5801, 0.2453], ["O", 0.6288, 0.6781, 0.6747], ["P", 0.6801, 0.7063, 0.7314], ["O", 0.9431, 0.1203, 0.4836], ["O", 0.1728, 0.9652, 0.3635], ["O", 0.6197, 0.1455, 0.2825], ["O", 0.1998, 0.0562, 0.2355], ["P", 0.2291, 0.0963, 0.799], ["O", 0.9894, 0.7612, 0.6813], ["H", 0.0859, 0.643, 0.2131], ["H", 0.7843, 0.0256, 0.2157], ["H", 0.0467, 0.4702, 0.223], ["H", 0.917, 0.5139, 0.2078], ["H", 0.731, 0.393, 0.8837], ["H", 0.6678, 0.9591, 0.894], ["H", 0.2821, 0.3067, 0.8235], ["H", 0.091, 0.1476, 0.8732]]}, "structure_after_r2scan": {"lattice_angstrom": [[11.0, 0.0, 0.0], [-5.5, 9.526, 0.0], [0.0, 0.0, 27.69]], "sites_fractional": [["Mo", 0.204, 0.6916, 0.058], ["S", 0.87, 0.3573, 0.0012], ["S", 0.8701, 0.3568, 0.1131], ["Mo", 0.3703, 0.0246, 0.0577], ["S", 0.0372, 0.6909, 0.0014], ["S", 0.0362, 0.6912, 0.1136], ["Mo", 0.2042, 0.1921, 0.0572], ["S", 0.8703, 0.8579, 0.0013], ["S", 0.8715, 0.8592, 0.1139], ["Mo", 0.3719, 0.5256, 0.058], ["S", 0.0377, 0.1923, 0.0011], ["S", 0.0383, 0.1927, 0.1129], ["Mo", 0.5377, 0.8586, 0.0588], ["S", 0.2058, 0.5262, 0.0015], ["S", 0.2041, 0.5246, 0.1137], ["Mo", 0.5369, 0.3583, 0.0577], ["S", 0.2038, 0.0246, 0.0012], ["S", 0.2034, 0.0251, 0.1133], ["Mo", 0.7047, 0.6918, 0.0583], ["S", 0.3714, 0.3596, 0.0014], ["S", 0.3704, 0.3581, 0.1138], ["Mo", 0.8719, 0.0258, 0.0574], ["S", 0.5386, 0.6927, 0.0034], ["S", 0.5381, 0.6914, 0.1151], ["Mo", 0.7033, 0.1908, 0.0576], ["S", 0.3717, 0.8581, 0.0023], ["S", 0.3701, 0.8586, 0.1145], ["Mo", 0.8701, 0.5241, 0.0576], ["S", 0.5366, 0.1911, 0.0014], ["S", 0.5371, 0.1916, 0.1139], ["Mo", 0.0368, 0.858, 0.0574], ["S", 0.7034, 0.525, 0.0017], ["S", 0.704, 0.5247, 0.1138], ["Mo", 0.0379, 0.3587, 0.0571], ["S", 0.7028, 0.0238, 0.0024], ["S", 0.7061, 0.0265, 0.1143], ["O", 0.5858, 0.1779, 0.6622], ["P", 0.5637, 0.7773, 0.3341], ["O", 0.3779, 0.1518, 0.7629], ["P", 0.6556, 0.6172, 0.6352], ["O", 0.7372, 0.2522, 0.8248], ["O", 0.7726, 0.4352, 0.2128], ["O", 0.7773, 0.0264, 0.4085], ["O", 0.1793, 0.1551, 0.5599], ["O", 0.1008, 0.6043, 0.7626], ["P", 0.3189, 0.04, 0.3379], ["O", 0.2762, 0.8384, 0.7205], ["P", 0.0469, 0.6167, 0.5764], ["O", 0.7431, 0.6035, 0.7357], ["P", 0.1852, 0.8873, 0.2549], ["O", 0.5465, 0.8365, 0.9076], ["P", 0.873, 0.9537, 0.4946], ["O", 0.0472, 0.854, 0.2832], ["O", 0.2929, 0.9164, 0.8918], ["O", 0.5249, 0.5883, 0.762], ["O", 0.9685, 0.9815, 0.6078], ["O", 0.8814, 0.4957, 0.7123], ["O", 0.0603, 0.3075, 0.2233], ["O", 0.9674, 0.5497, 0.6203], ["P", 0.0124, 0.4754, 0.7265], ["P", 0.015, 0.8656, 0.3389], ["O", 0.8503, 0.5076, 0.9029], ["O", 0.0228, 0.5038, 0.2059], ["O", 0.2891, 0.4552, 0.8024], ["O", 0.9448, 0.2029, 0.8263], ["O", 0.8703, 0.1234, 0.2769], ["O", 0.343, 0.2968, 0.227], ["P", 0.8896, 0.0525, 0.859], ["O", 0.1308, 0.955, 0.7971], ["O", 0.153, 0.9288, 0.5898], ["O", 0.3276, 0.1071, 0.6715], ["O", 0.3255, 0.9327, 0.5259], ["O", 0.6187, 0.7755, 0.3882], ["O", 0.1095, 0.1472, 0.2737], ["P", 0.2843, 0.8938, 0.5755], ["P", 0.6507, 0.8836, 0.4306], ["O", 0.8764, 0.5672, 0.2883], ["O", 0.7199, 0.5675, 0.3535], ["O", 0.2826, 0.4728, 0.5937], ["O", 0.3882, 0.9688, 0.6178], ["P", 0.4459, 0.6946, 0.8894], ["P", 0.8007, 0.9115, 0.6008], ["O", 0.247, 0.204, 0.47], ["P", 0.4246, 0.519, 0.5664], ["O", 0.7873, 0.9344, 0.5466], ["P", 0.9358, 0.1041, 0.427], ["O", 0.0258, 0.1051, 0.8921], ["O", 0.357, 0.6757, 0.7533], ["O", 0.0755, 0.6869, 0.8727], ["O", 0.3256, 0.1644, 0.3063], ["O", 0.4535, 0.4419, 0.341], ["O", 0.7303, 0.9487, 0.6364], ["O", 0.5356, 0.894, 0.4506], ["O", 0.6235, 0.4814, 0.2712], ["O", 0.6714, 0.9312, 0.3186], ["O", 0.6836, 0.9198, 0.2287], ["O", 0.2888, 0.6786, 0.8867], ["O", 0.9925, 0.9291, 0.5215], ["O", 0.4325, 0.0769, 0.3709], ["O", 0.7386, 0.8362, 0.7513], ["O", 0.2088, 0.7383, 0.5927], ["O", 0.8742, 0.4573, 0.3711], ["O", 0.4793, 0.7028, 0.8307], ["P", 0.2536, 0.7392, 0.7581], ["O", 0.8102, 0.6855, 0.2212], ["O", 0.8692, 0.579, 0.8133], ["O", 0.44, 0.36, 0.7026], ["P", 0.8845, 0.3012, 0.8158], ["O", 0.4942, 0.653, 0.542], ["O", 0.2966, 0.9265, 0.2968], ["P", 0.7035, 0.0236, 0.2702], ["P", 0.349, 0.2112, 0.7127], ["O", 0.9871, 0.4423, 0.8456], ["P", 0.8605, 0.5625, 0.3447], ["P", 0.5886, 0.5329, 0.3194], ["O", 0.9997, 0.6728, 0.5373], ["O", 0.7861, 0.0589, 0.8969], ["O", 0.1583, 0.3438, 0.5194], ["O", 0.4163, 0.7316, 0.3289], ["P", 0.247, 0.2676, 0.5152], ["P", 0.0778, 0.9978, 0.5687], ["O", 0.4271, 0.5629, 0.9092], ["O", 0.0332, 0.2292, 0.4017], ["O", 0.0231, 0.2777, 0.5996], ["O", 0.752, 0.7423, 0.6022], ["P", 0.9937, 0.1595, 0.2389], ["O", 0.1912, 0.16, 0.7331], ["P", 0.2583, 0.1763, 0.257], ["O", 0.942, 0.0428, 0.2032], ["O", 0.2357, 0.2046, 0.8245], ["P", 0.1228, 0.3937, 0.5704], ["O", 0.7344, 0.5415, 0.6513], ["O", 0.9804, 0.7191, 0.3602], ["P", 0.9363, 0.5552, 0.8544], ["O", 0.1742, 0.7794, 0.2221], ["P", 0.2402, 0.7826, 0.8677], ["O", 0.9636, 0.9804, 0.4419], ["O", 0.6191, 0.6875, 0.3064], ["O", 0.5229, 0.5101, 0.6086], ["O", 0.9095, 0.9065, 0.3445], ["O", 0.096, 0.462, 0.6892], ["O", 0.447, 0.2136, 0.592], ["O", 0.9363, 0.3464, 0.7613], ["O", 0.7311, 0.8358, 0.4698], ["P", 0.403, 0.5949, 0.7897], ["P", 0.8532, 0.6133, 0.6949], ["P", 0.4591, 0.1357, 0.6333], ["O", 0.0983, 0.5104, 0.5517], ["O", 0.394, 0.384, 0.536], ["O", 0.2774, 0.794, 0.8118], ["P", 0.7723, 0.5488, 0.2423], ["O", 0.6119, 0.6717, 0.6794], ["P", 0.6667, 0.6919, 0.7359], ["O", 0.9006, 0.1092, 0.4864], ["O", 0.1645, 0.9685, 0.3614], ["O", 0.6243, 0.0963, 0.2676], ["O", 0.2279, 0.0319, 0.2297], ["P", 0.2204, 0.1006, 0.7831], ["O", 0.9612, 0.7558, 0.6846], ["H", 0.0835, 0.5988, 0.2187], ["H", 0.7771, 0.9429, 0.2145], ["H", 0.0435, 0.4258, 0.2174], ["H", 0.9142, 0.4709, 0.2092], ["H", 0.7559, 0.4306, 0.8967], ["H", 0.6894, 0.9724, 0.8981], ["H", 0.2646, 0.3035, 0.8153], ["H", 0.1106, 0.1327, 0.8729]]}, "definitions": "The barrier for holes is the channel's valence edge less the insulator's, and that for electrons is the insulator's conduction edge less the channel's. By our own rule, the glass's valence edge passes over one filled level for every 20 anions, which in oxides usually puts it 0.2 to 0.7 eV under the highest, and with nitrogen can put it further. Its conduction edge passes over up to as many empty levels that are spread over fewer than ten atoms.", "run_times": ["r²SCAN and HSE06 on the channel in our DFT code, 2 runs (3 to 12 atoms): 8 to 30 s each on 16 vCPUs (AMD EPYC, Intel Xeon).", "melt, quench and vibrations of the glass with PET-MAD, 6 runs (112 atoms): 2,227 to 4,585 s each on 4 vCPUs (AMD EPYC).", "r²SCAN relaxation of the glass in our DFT code, 6 runs (112 atoms): 419 to 1,302 s each on 16 vCPUs (AMD EPYC, Intel Xeon).", "levels of the glass in our DFT code, once with HSE06 and twice with dielectric-dependent PBE0, 6 runs (112 atoms): 231 to 445 s each on 16 vCPUs (AMD EPYC, Intel Xeon).", "melt and quench of the film with PET-MAD, 16 runs (131 atoms): 1,345 to 3,833 s each on 4 vCPUs (AMD EPYC, Intel Xeon).", "relaxation of the sheet on the film with PET-MAD and D3, 16 runs (167 atoms): 310 to 836 s each on 4 vCPUs (AMD EPYC, Intel Xeon).", "r²SCAN+rVV10 relaxation of the stack in our DFT code, 16 runs (167 atoms): 58 to 275 s each on 16 vCPUs (AMD EPYC, Intel Xeon)."]}